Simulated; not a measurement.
{"formula": "In3AlSb4", "space_group": "P-43m", "property": "point defect", "of": {"defect": "Si on Al's site"}, "method": {"name": "r²SCAN+rVV10 supercell at one k-point, searched from several starting structures in PBEsol, corrected for its size, and set against HSE06's band edges", "program": "VASP 6.6.1, with our DFT code for the band edges and the permittivity, and pydefect 0.10.1 for the correction", "known_error": "Twenty donors' levels were 0.15 eV from measured ones on average, but the seven deeper than 0.1 eV were 0.4 off and the worst 1.4; formation energies were 0.5 eV off for Schottky and Frenkel pairs, nearly all in halides, and a like calculation of neutral oxygen vacancies was 0.8 eV off."}, "notes": ["Charges from +1 to −3 were calculated, in a supercell of 48 atoms whose images lie 11.1 Å apart. There, at one mean-value k-point, away from Γ, VASP relaxed 17 defect structures with PBEsol, and then, with r²SCAN+rVV10, the best at each charge that the defect held. A relaxation stops, often at its first step in the second functional, once it is predicted to gain under 4 meV more in the first or 8 meV in the second, and that gain is counted. One that runs out of steps may have up to 50 meV left. The size correction (after Kumagai and Oba) uses a static permittivity of 15.2.", "A DX centre isn't ruled out, since the search has missed that deep state of charge −1 in other such donors. Only the nearest neighbours are listed, so longer bonds may be left out.", "The remaining notes are on the crystal's structure and ground state.", "Without spin–orbit coupling, a narrow gap in r²SCAN+rVV10 of a compound of Sb, Te, Hg or Tl can be too wide as well as too narrow.", "With spin–orbit coupling a gap in r²SCAN+rVV10 is usually too narrow, so it needn't be nearer the real one than the gap without."], "caution": "Some of these results are doubtful; see the notes after them.", "values": {"host_band_gap_eV": 0.84, "stable_charges": [1, 0], "transition_levels": [{"charges": "+1/0", "above_valence_band_eV": 0.83, "below_conduction_band_eV": 0.0, "kind": "shallow donor"}], "formation_energy_with_fermi_level_at_valence_band_top_eV": {"+1": 0.31, "0": 1.15, "-1": 2.71}, "formation_energy_with_fermi_level_in_mid_gap_eV": 0.73, "growth_for_these_energies": {"favours_the_defect": "most", "chemical_potentials_from_elements_at_0_K_eV": {"Si": 0.0, "Al": -0.48}, "in_equilibrium_with": ["the phases into which the crystal would decompose, in its place", "elemental Sb", "elemental Si", "solid InSb from the Materials Project"]}}, "structure": {"cell": {"a": 6.427}, "sites": [["In", "3c", 0, 0.5, 0.5], ["Al", "1a", 0, 0, 0], ["Sb", "4e", 0.2415, 0.2415, 0.2415]], "relaxed_in": "r²SCAN+rVV10", "starting_structure": "an ordered model of a disordered alloy, made by putting other elements into a structure from the Materials Project or the Crystallography Open Database and relaxing it with the learned potential PET-OMat"}, "ground_state": {"method": "r²SCAN+rVV10", "program": "our DFT code", "energy_above_hull_meV_per_atom": 6, "magnetic_order": "none"}, "notes_on_the_results": {"notes": ["Aligned by the mean electrostatic potential, HSE06's valence-band top lies 0.14 eV below r²SCAN+rVV10's, and its conduction-band bottom 0.10 eV above r²SCAN+rVV10's, whose gap is 0.59 eV with the supercell's settings. These values leave out spin–orbit coupling, which narrows the ground state's gap by 0.21 eV. Unless it is said below, a deep level stays put while those edges move, so its depth changes by that edge's shift.", "The level (+1/0) is shallow: no deeper state of its electron was found by a search that began in PBEsol, and a hydrogen-like model with a calculated band mass of 0.066 free-electron masses binds it by under 0.01 eV. No negative state was found to be stable in the gap (though the crossing (+1/−1) lies only 0.36 eV inside the conduction band).", "At a charge of +1, it has 4 Sb at 2.63 Å, where Al had 4 Sb at 2.69 Å.", "At a charge of −1 it or the atoms near it can rearrange, but the best such structure that was found misses being stable by 0.72 eV where it comes nearest: it has 3 Sb at 2.66 Å, where Al had 4 Sb at 2.69 Å, and lies 1.7 Å off the site.", "These energies put the crystal 6 meV per atom above its competing phases of other formulas, which is within the functional's error, so it is taken as level with them, which narrows the chemical potentials' range or fixes them.", "With the Fermi level at the valence-band top, the formation energy is 4.46 eV at a charge of −2 and 5.91 eV at −3. By these runs those charges are never stable, and in a larger cell the defect may not keep them.", "The remaining notes are on the crystal's structure and ground state.", "Another structure of this formula, one built by analogy with a form of In₃GaSb₄, in space group I-42m, lies 5 meV per atom below the crystal."]}, "run_times": {"this_property": ["Our DFT code, r²SCAN single point, 2 runs (8 atoms): 11 s (32 k-points) and 18 s (128 k-points) on 4 vCPUs (Intel Xeon).", "Our DFT code, r²SCAN single point with band energies, 3 runs (8 atoms, 5×5×5 k-mesh): from 14 s (bands at 4 k-points) to 20 s (bands at 36 k-points) on 4 vCPUs (Intel Xeon), summing to 49 s.", "Our DFT code, HSE06 single point with band energies (8 atoms, 54 k-points, bands at 2 k-points): 29 s on 16 vCPUs (AMD EPYC).", "Our DFT code, r²SCAN DFPT Γ-point phonons, permittivity and Born charges with their ground state (8 atoms, 128 k-points, 128-point k-mesh for the density and further k-points of its own for the field's response): 39 s on 16 vCPUs (AMD EPYC).", "pydefect, finite-size charge corrections, 18 runs: 2 to 3 s each on 4 vCPUs (Intel Xeon), summing to 37 s.", "Its runs, timed or not, include those on the perfect crystal, and any on an element, but not those behind its hull of competing phases."]}}